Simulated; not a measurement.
{"title": "A matched pair for the selective deposition of Cu: Cu(dmap)₂, with aniline as the inhibitor, on Cu(111) and on SiOCH", "precursor": "Cu(dmap)₂ [bis(1-dimethylamino-2-propoxo)copper]", "inhibitor": "aniline", "co-reactant": "H₂ [hydrogen]", "series": ["Selective deposition: each precursor, after aniline, on two surfaces. The first is bare Cu(111), and the second is methylated amorphous SiO₂ (a model of SiOCH), with 2.8 Si–CH₃ and 1.4 OH per nm²"], "method": "Plane-wave PAW DFT, on periodic slabs. Learned potentials quenched any glass and proposed the poses and paths, and r²SCAN+rVV10 refined the lowest, so it gives the structures, bond lengths and charges. The other functionals' energies are single points on those structures, with hybrids only where the slab has a gap. A lower pose or path may exist, and only a few sorts of first reaction were searched. On a layer those were up to three sorts at what is left of the surface, and one attack on the inhibitor.", "known_errors": "Such calculations failed our test of whether they predict a measured selectivity. A kinetic rule, which we fixed beforehand, turned their energies into a call of growth on one surface, on the other, or with no selectivity. It was right for 22 of 50 published cases (44%), where always saying “no selectivity” is right for 25. Of the 25 selective cases it got 6 and had 3 backwards, and it called 9 of the other 25 selective. Where all the functionals agreed it was right for 19 of 38. On 24 further cases it got 11, as does that same guess. This tests the slabs, the energies and that rule together, and says nothing of any one energy's accuracy. The simpler comparisons of rates that are given here weren't tested themselves, and neither they nor the methods' agreement should be read as a forecast of whether or where a film grows. Each surface is one small, ideal patch, which is taken to stay as it is. A rate is that of the most reactive site that was found, however scarce, so a face with few such sites can seem as reactive as one with many. Steps, grain boundaries, dirt, later reactions, the precursor's decomposition in the gas and the growth of nuclei are left out, so a ratio of first steps' rates isn't a film's selectivity. This method's transition states missed our check against measurements: r²SCAN+rVV10 put 18 of 19, mostly of small molecules on silicon and metals, lower against the gas than experiments do, and was off by 0.38 eV on average (76% of their mean size, or 3.7 decades in a rate at 250 °C), and rev-vdW-DF2 by 0.30 eV (59%). A second check judged r²SCAN+rVV10's mean errors by pass marks that we fixed beforehand. Its measurements are mostly of small molecules, and its desorptions mostly of weakly bound ones, near 200 K. The 55 free-energy barriers to desorption from metals were 22% off, mostly too high, which passes, but is no better than guessing one value for all (rev-vdW-DF2 was 30% off, mostly too low, and misses). Without Au and Ag r²SCAN+rVV10's error is 32%, which would miss. The 31 on bare oxides and graphite were 18% off, which passes (rev-vdW-DF2 was 29% off, and misses). The 20 prefactors of desorption were 1.5 decades off, mostly too high, which only just passes, but is no better than guessing one value for all. The 16 free-energy barriers to a first reaction on metals were 26% off, mostly too low, which misses (rev-vdW-DF2 was 26% off, mostly too low, and misses). The 14 free-energy barriers to a layer's decomposition on metals were 51% off, mostly too high, which misses, and is no better than guessing one value for all (rev-vdW-DF2 was 50% off, and misses). The worst was four times too high, in a perfect layer that left its fragments no free site, and 3 more layers gave no value. The 10 chances that a precursor reacts at a collision were 4.2 decades off, too high in 8, which misses, and is no better than guessing one value for all (rev-vdW-DF2 was 4.0 decades off, too high in 8, and misses). About half of those references are our estimates from the dose that saturates a face, whereas the calculation is for its best site. The 12 chances that H₂ or CH₄ reacts at a collision with a metal were 1.6 decades off, too high in 12, which passes (rev-vdW-DF2 was 1.0 decades off, too high in 10, and passes). The 43 full layers' densities were 27% off, which misses. On metals the outcome was right for 42 of 43 molecules that react on heating, and 18 of 27 that leave whole, which misses. Another 5 of its slowest cases hadn't ended. No rate was checked for a precursor of Mo, Ru or Hf, on a native oxide, or for any precursor on a layer. The SiOCH slab may not be in its lowest form. ", "definitions": "Energies are electronic ones, in eV, with no zero-point term. A binding energy, a top and a reaction energy count from the surface and the molecule apart, and are negative where they lie lower. A reaction's top is its highest saddle, or what stands in for one, and its products may lie higher still. Its barrier is that top above the whole molecule's bound state, as it's given. No barrier was searched between that state and the gas or a path's start, so the desorption barrier is taken as the binding's size. A reaction's values are those of the site where its path was followed, and its product may lie lower at another. A table of the fastest reaction's rates takes each method's own fastest at each temperature. But on a layer each reaction's way in from the gas was followed too, and gives the top where it's the harder step. A layer's loss counts from the intact layer, with any co-reactant apart. It's that of one of the better-held molecules, so a weaker one may go sooner, and the last ones later. A method that has no value for it is given r²SCAN+rVV10's in the fates. Those and the uptakes are a freshly dosed layer's, before any co-reactant. A star marks what is bound to the surface, and ·H a molecule or ligand that has taken up a hydrogen.", "rates": {"about": "Rates are by transition-state theory, from each named method's energies on r²SCAN+rVV10's structures, with a value for each temperature. The spread is the range of the methods' logarithms. rev-vdW-DF2 and optB88-vdW are close kin, so their agreement shows little. Gases are ideal, with their translation, rigid rotation, symmetry number and spin. Calculated vibrations are r²SCAN+rVV10's harmonic ones, of the whole molecule and of the surface's light atoms that it engages. A small imaginary one counts as real, and any under 50 cm⁻¹ is raised to that. Estimated vibrations come from a rule of ours, which turns a gas's rigid motions into soft vibrations and is fitted to calculated ones, so their prefactors are only typical ones. On 919 calculated states, most of them outside that fit, it misses the free energy's thermal part by 12% on average (about 13-fold in a rate at 280 °C), and by far more with bulky ligands, so it's shifted to match a like calculated state where there is one. For a bulky precursor that is bonded or reacting on an insulator's layer, that shift instead comes from fits of ours to how tightly its structure is held, made on about 4,000 calculated states. With each face left out in turn, they miss those states' thermal part by 5% on average (about threefold in a rate at 250 °C). They're less sure in the most crowded states, and at a top that is no saddle. On a conductor's layer the same fits are used, and are less sure, since they were made on insulators. They're corrected there by half of their mean miss on the clean face, for that precursor or else for others. Every site is taken to cover 0.2 nm², to match the calculated one, to ignore its neighbours and to trap each molecule that strikes it while it's empty. Desorption follows from that by detailed balance. “At once” marks a constant over kT/h, about 10¹³ s⁻¹, where this theory fails and no spread is given. A reaction's rate is how fast an unreacted site is converted for good, if that were its only reaction. A product can fall back until its by-product leaves, or until a further step uses it up, which is assumed to take a second. Only the time that a site spends unreacted is counted, so a rate can exceed that step's. A layer's group that leaves as a molecule counts as lost only once it's in the gas. An H atom that splits off an arriving molecule on a metal is assumed not to return. The rate includes the wait for a molecule, so it can't exceed the collisions, and methods that all reach that limit may still differ on the barrier. Tunnelling, other conformers and a weakly bound molecule's free gliding are left out, so the spread isn't the whole error. These are single steps on an ideal face, and not rates of growth.", "celsius": [150, 250, 350], "pressures_Pa": {"precursor": 10, "inhibitor": 100, "co-reactant": 100}}, "surfaces": {"Cu(111)": {"is": "bare Cu(111)", "work_function_eV": {"r²SCAN+rVV10": 4.94}}, "SiOCH": {"is": "methylated amorphous SiO₂ (a model of SiOCH), with 2.8 Si–CH₃ and 1.4 OH per nm²", "note": "This is one patch of 1.5 nm² of one glass, whose sites differ from each other and from other patches'. It has strained small rings, and hollows about 5 Å deep. Its methyls are all on top, where a real low-k film also has them inside, and often pores.", "slab's_band_edges_from_the_vacuum_eV": {"r²SCAN+rVV10": {"highest_filled": -7.73, "lowest_empty": -1.43}, "HSE06-D3(BJ)": {"highest_filled": -8.57, "lowest_empty": -1.24}}}}, "precursor_on_the_clean_surfaces": {"Cu(111)": {"cell": "1.48 nm², 108 atoms before the gas, 3×3 k-points and 540 eV", "doubts": ["Some of these results are doubtful; see the notes after them."], "whole_molecule": {"held_by": "2 bonds between its O and the face's Cu and 2 bonds between its Cu and the face's Cu", "shortest_distances_Å": {"its O to the face's Cu": 2.02, "its Cu to the face's Cu": 2.55}, "its_most_stretched_bond": "Cu–N, by 16%", "bader_charge_of_the_bound_molecule_e": -0.39, "binding_energy_eV": {"r²SCAN+rVV10": -2.65, "rev-vdW-DF2": -2.21, "optB88-vdW": -2.45, "spread": "0.44 eV (17%)"}, "vibrations": "calculated", "desorption": {"log10_prefactor_per_second_at_250_C": 18.5, "log10_rate_constant_per_second": {"r²SCAN+rVV10": [-12.7, -6.7, -2.7], "rev-vdW-DF2": [-7.4, -2.4, 0.9], "optB88-vdW": [-10.3, -4.7, -1.0], "spread": [5.3, 4.3, 3.6]}}}, "fastest_reaction_by_r²SCAN+rVV10_at_250_C": {"equation": "Cu(dmap)₂ → Cu(dmap)* + dmap*", "doubts": ["Some of these results are doubtful; see the notes after them."], "sort": "scission of its Cu–dmap bond", "lengths_at_its_top_Å": {"Cu–O, parting": 2.45, "Cu–N, parting": 2.14}, "bader_charge_of_the_gas's_atoms_at_its_end_e": -0.77, "barrier_eV": {"r²SCAN+rVV10": 0.47, "rev-vdW-DF2": 0.53, "optB88-vdW": 0.54, "spread": "0.07 eV (15%)"}, "top_eV": {"r²SCAN+rVV10": -2.18, "rev-vdW-DF2": -1.68, "optB88-vdW": -1.91, "spread": "0.50 eV (23%)"}, "reaction_energy_eV": {"r²SCAN+rVV10": -3.13, "rev-vdW-DF2": -2.56, "optB88-vdW": -2.79, "spread": "0.57 eV (18%)"}, "vibrations": "calculated", "log10_prefactor_per_second_at_250_C": 12.9, "notes_on_the_results": {"doubts": ["By r²SCAN+rVV10 at 250 °C its product mostly falls back, so its rate rests on the assumed further step, and would be higher if that is quicker, as when its parts move apart on the metal or one of them desorbs.", "One of its bonds parts where no saddle was located, so its saddle is that of another stage.", "Its reaction energy is that of a lower form of the product, to which no way was calculated."]}}, "log10_rate_of_the_fastest_reaction_per_site_per_second": {"r²SCAN+rVV10": [4.1, 3.6, 4.0], "rev-vdW-DF2": [3.3, 3.7, 4.1], "optB88-vdW": [3.1, 3.4, 4.1], "spread": [1.0, 0.3, 0.1]}, "other_reactions": [{"equation": "Cu(dmap)₂ → C₁₀H₂₃CuN₂O₂* + H*, by C–H scission", "doubts": ["Some of these results are doubtful; see the notes after them."], "r²SCAN+rVV10": {"reaction_energy_eV": -2.31}, "notes_on_the_results": {"doubts": ["Its reaction energy is that of a lower form of the product, to which no way was calculated."]}}], "notes_on_the_results": {"doubts": ["The lowest pose, at -2.88 eV in r²SCAN+rVV10, has one of the molecule's own bonds open. It isn't taken as the bound molecule, as a reaction's path opens such a bond on its way. That can be easy, and a molecule that settles in that pose is held more firmly, and may face higher barriers, than is given."]}}, "SiOCH": {"cell": "1.45 nm², 109 atoms before the gas, 1×1 k-points and 540 eV", "whole_molecule": {"held_by": "1 hydrogen bond between its O and the face's H", "shortest_distances_Å": {"its O to the face's H": 1.41}, "bader_charge_of_the_bound_molecule_e": 0.09, "binding_energy_eV": {"r²SCAN+rVV10": -1.38, "rev-vdW-DF2": -1.29, "optB88-vdW": -1.66, "HSE06-D3(BJ)": -1.53, "ωB97M-V": -1.43, "spread": "0.37 eV (27%)"}, "vibrations": "calculated", "desorption": {"log10_prefactor_per_second_at_250_C": 19.1, "log10_rate_constant_per_second": {"r²SCAN+rVV10": [3.6, 6.6, 8.6], "rev-vdW-DF2": [4.7, 7.4, 9.3], "optB88-vdW": [0.3, 3.9, 6.4], "HSE06-D3(BJ)": [1.9, 5.2, 7.4], "ωB97M-V": [3.0, 6.1, 8.2], "spread": [4.4, 3.5, 2.9]}}}, "fastest_reaction_by_r²SCAN+rVV10_at_250_C": {"equation": "O–H* + Cu(dmap)₂ → O–Cu(dmap)* + Hdmap", "sort": "exchange of its dmap with the face's O–H", "lengths_at_its_top_Å": {"O–H, parting": 1.6, "H–O, forming": 1.0, "Cu–O, forming": 2.12}, "barrier_eV": {"r²SCAN+rVV10": 0.4, "rev-vdW-DF2": 0.45, "optB88-vdW": 0.42, "HSE06-D3(BJ)": 0.44, "ωB97M-V": 0.29, "spread": "0.16 eV (40%)"}, "top_eV": {"r²SCAN+rVV10": -0.99, "rev-vdW-DF2": -0.85, "optB88-vdW": -1.24, "HSE06-D3(BJ)": -1.09, "ωB97M-V": -1.14, "spread": "0.39 eV (39%)"}, "reaction_energy_with_the_by_product_in_the_gas_eV": {"r²SCAN+rVV10": 0.06, "rev-vdW-DF2": 0.0, "optB88-vdW": -0.16, "HSE06-D3(BJ)": -0.18, "ωB97M-V": -0.08, "spread": "0.24 eV"}, "desorption_barrier_of_the_by_product_eV": {"r²SCAN+rVV10": 1.18, "rev-vdW-DF2": 0.95, "optB88-vdW": 1.2, "HSE06-D3(BJ)": 1.05, "ωB97M-V": 1.23, "spread": "0.28 eV (24%)"}, "vibrations": "calculated", "log10_prefactor_per_second_at_250_C": 12.7}, "log10_rate_of_the_fastest_reaction_per_site_per_second": {"r²SCAN+rVV10": [2.7, 3.4, 3.5], "rev-vdW-DF2": [3.7, 3.7, 3.2], "optB88-vdW": [2.1, 4.1, 4.1], "HSE06-D3(BJ)": [3.7, 4.1, 4.1], "ωB97M-V": [3.6, 4.1, 4.0], "spread": [1.6, 0.7, 0.9]}}}, "inhibitor_on_the_clean_surfaces": {"Cu(111)": {"cell": "0.88 nm², 64 atoms before the gas, 4×4 k-points and 510 eV", "whole_molecule": {"held_by": "1 bond between its N and the face's Cu", "shortest_distances_Å": {"its N to the face's Cu": 2.21}, "bader_charge_of_the_bound_molecule_e": 0.06, "binding_energy_eV": {"r²SCAN+rVV10": -1.18, "rev-vdW-DF2": -0.86, "optB88-vdW": -0.96, "spread": "0.32 eV (27%)"}, "vibrations": "calculated", "desorption": {"log10_prefactor_per_second_at_250_C": 17.2, "log10_rate_constant_per_second": {"r²SCAN+rVV10": [4.3, 6.8, 8.4], "rev-vdW-DF2": [8.1, 9.8, 11.0], "optB88-vdW": [6.9, 8.9, 10.2], "spread": [3.8, 3.0, 2.6]}}}, "fastest_reaction_by_r²SCAN+rVV10_at_250_C": {"equation": "aniline → NHPh* + H*, by N–H scission", "doubts": ["Some of these results are doubtful; see the notes after them."], "sort": "scission of its N–H bond", "lengths_at_its_top_Å": {"N–H, parting": 1.62}, "bader_charge_of_the_gas's_atoms_at_its_end_e": -0.78, "barrier_eV": {"r²SCAN+rVV10": 1.25, "rev-vdW-DF2": 1.4, "optB88-vdW": 1.56, "spread": "0.31 eV (25%)"}, "top_eV": {"r²SCAN+rVV10": 0.07, "rev-vdW-DF2": 0.54, "optB88-vdW": 0.6, "spread": "0.53 eV"}, "vibrations": "calculated", "log10_prefactor_per_second_at_250_C": 12.5, "notes_on_the_results": {"doubts": ["By r²SCAN+rVV10 at 250 °C its H could return within a second, so its rate holds only if that H is carried off.", "Its reaction energy is that of a lower form of the product, to which no way was calculated."]}}, "log10_rate_of_the_fastest_reaction_per_site_per_second": {"r²SCAN+rVV10": [0.6, 1.4, 1.3], "rev-vdW-DF2": [-3.9, -3.1, -2.5], "optB88-vdW": [-4.7, -3.7, -3.0], "spread": [5.3, 5.1, 4.3]}, "other_reactions": [{"equation": "aniline → C₆H₆N* + H*, by C–H scission"}]}, "SiOCH": {"cell": "1.45 nm², 109 atoms before the gas, 1×1 k-points and 540 eV", "whole_molecule": {"held_by": "1 hydrogen bond between its N and the face's H and 1 hydrogen bond between its H and the face's O", "shortest_distances_Å": {"its N to the face's H": 1.87, "its H to the face's O": 2.24}, "bader_charge_of_the_bound_molecule_e": 0.06, "binding_energy_eV": {"r²SCAN+rVV10": -0.93, "rev-vdW-DF2": -0.91, "optB88-vdW": -1.13, "HSE06-D3(BJ)": -1.05, "ωB97M-V": -0.98, "spread": "0.22 eV (24%)"}, "vibrations": "calculated", "desorption": {"log10_prefactor_per_second_at_250_C": 17.6, "log10_rate_constant_per_second": {"r²SCAN+rVV10": [7.8, 9.7, 10.9], "rev-vdW-DF2": [8.1, 9.9, 11.1], "optB88-vdW": [5.4, 7.8, 9.3], "HSE06-D3(BJ)": [6.3, 8.5, 9.9], "ωB97M-V": [7.2, 9.2, 10.5], "spread": [2.7, 2.1, 1.8]}}}, "fastest_reaction_by_r²SCAN+rVV10_at_250_C": {"equation": "aniline → NHPh* + H*, by N–H scission, opening one of the face's Si–O bonds", "doubts": ["Some of these results are doubtful; see the notes after them."], "sort": "scission of its N–H bond", "lengths_at_its_top_Å": {"N–H, parting": 1.48, "O–Si, parting": 1.95, "H–O, forming": 1.08, "N–Si, forming": 1.84}, "bader_charge_of_the_gas's_atoms_at_its_end_e": -0.11, "barrier_eV": {"r²SCAN+rVV10": 1.51, "rev-vdW-DF2": 1.56, "optB88-vdW": 1.6, "HSE06-D3(BJ)": 1.48, "ωB97M-V": 1.52, "spread": "0.12 eV (8%)"}, "top_eV": {"r²SCAN+rVV10": 0.58, "rev-vdW-DF2": 0.65, "optB88-vdW": 0.48, "HSE06-D3(BJ)": 0.43, "ωB97M-V": 0.53, "spread": "0.22 eV (38%)"}, "vibrations": "calculated", "log10_prefactor_per_second_at_250_C": 12.2, "notes_on_the_results": {"doubts": ["By r²SCAN+rVV10 at 250 °C its product mostly falls back, so its rate rests on the assumed further step, and would be higher if that is quicker."]}}, "log10_rate_of_the_fastest_reaction_per_site_per_second": {"r²SCAN+rVV10": [-7.3, -8.1, -7.2], "rev-vdW-DF2": [-9.6, -8.7, -7.4], "optB88-vdW": [-7.5, -7.0, -5.9], "HSE06-D3(BJ)": [-6.1, -7.3, -6.7], "ωB97M-V": [-6.7, -7.5, -7.1], "spread": [3.5, 1.7, 1.5]}, "other_reactions": [{"equation": "OH* + aniline → NHPh* + H₂O", "r²SCAN+rVV10": {"reaction_energy_with_the_by_product_in_the_gas_eV": 0.24}}]}}, "inhibitor_layers": {"Cu(111)": {"form": "a layer of C₆H₆N from aniline, held by N–Cu bonds (aniline → C₆H₆N* + ½ H₂)", "height_Å": 6.4, "bonds_to_the_face": {"N–Cu": {"for_each_molecule": 2.0, "mean_Å": 2.04}}, "share_of_the_face_hidden_from_above": 1.0, "widest_opening_from_above_Å": 0.1, "widest_opening_with_one_missing_Å": 1.8, "energy_of_adding_the_first_eV": {"r²SCAN+rVV10": -0.46, "rev-vdW-DF2": -0.1, "optB88-vdW": -0.18, "spread": "0.36 eV (78%)"}, "notes_on_the_results": {"doubts": ["At 200 °C, with the inhibitor at 100 Pa and what it gives off at 0.1 Pa, this layer's free energy is about 1.2 eV a cell above that of the clean face, by r²SCAN+rVV10 and a lone molecule's thermal terms. So it would fill only with more of the inhibitor, or less of that gas."]}}, "SiOCH": {"form": "a layer of C₆H₆N and H from aniline, held by N–Si bonds, in which each molecule has opened one of the face's own bonds (aniline → C₆H₆N* + H*)", "doubts": ["Some of these results are doubtful; see the notes after them."], "height_Å": 5.3, "bonds_to_the_face": {"N–Si": {"for_each_molecule": 1.0, "mean_Å": 1.73}}, "hydrogen_bonds": {"the face's O–H to its N": {"for_each_molecule": 0.2, "mean_Å": 1.81}}, "share_of_the_face_hidden_from_above": 0.88, "widest_opening_from_above_Å": 2.2, "widest_opening_with_one_missing_Å": 3.1, "face's_protons_left_in_the_cell": {"O–H": 8}, "energy_of_adding_the_first_eV": {"r²SCAN+rVV10": -0.95, "rev-vdW-DF2": -0.88, "optB88-vdW": -1.04, "HSE06-D3(BJ)": -1.04, "ωB97M-V": -0.98, "spread": "0.16 eV (17%)"}, "notes_on_the_results": {"doubts": ["By r²SCAN+rVV10 this form wouldn't be taken up in 100 s at 100 Pa and then stay for a second, between 100 and 300 °C, so the layer may not form.", "Its first molecule's energy is -0.95 eV in r²SCAN+rVV10, where the separate calculation of its reactions on the clean face gave -0.54, at another site or in another pose or cell.", "The layer with a hole lies 0.5 eV above the best packing of as many molecules, and one of its face's atoms is 3.3 Å from its place on the clean face. So the hole may be more reactive than a site that was never filled."]}}}, "precursor_on_a_full_layer": {"Cu(111)": {"note": "These take the layer as given, though r²SCAN+rVV10 doesn't show it to stay at 350 °C.", "cell": "1.48 nm², with 212 atoms in the slab and its layer, 2×2 k-points and a cutoff of 540 eV", "whole_molecule": {"held_by": "no bond or hydrogen bond, going by distances", "shortest_distances_Å": {"its H to an inhibitor's H": 2.12}, "height_of_its_Cu_above_the_undisturbed_layer's_highest_heavy_atom_Å": 3.6, "bader_charge_of_the_bound_molecule_e": 0.03, "binding_energy_eV": {"r²SCAN+rVV10": -0.72, "rev-vdW-DF2": -0.65, "optB88-vdW": -0.96, "spread": "0.31 eV (43%)"}, "vibrations": "estimated", "desorption": {"log10_rate_constant_per_second": {"r²SCAN+rVV10": [12.0, "at once", "at once"], "rev-vdW-DF2": [12.9, "at once", "at once"], "optB88-vdW": [9.2, 11.2, 12.5], "spread": [3.7, null, null]}}}, "fastest_reaction_by_r²SCAN+rVV10_at_250_C": {"equation": "Cu(dmap)₂ → C₁₀H₂₃CuN₂O₂* + H*, by C–H scission", "doubts": ["Its way in between the inhibitors wasn't followed all the way from the gas, and may have a higher point.", "Some of these results are doubtful; see the notes after them."], "sort": "scission of one of its C–H bonds", "lengths_at_its_top_Å": {"C–H, parting": 2.16}, "vibrations": "estimated", "log10_prefactor_per_second_at_250_C": 13.6, "notes_on_the_results": {"doubts": ["By r²SCAN+rVV10 at 250 °C its H could return within a second, so its rate holds only if that H is carried off.", "Its saddle wasn't followed down to the reactants and the products.", "The search drew one of the face's own Cu atoms 6.1 Å up, and the energies include that. No barrier to that was calculated.", "The search drew one of the face's own Cu atoms 6.1 Å up in the products, and the energies include that. No barrier to that was calculated."]}}, "log10_rate_of_the_fastest_reaction_per_site_per_second": {"r²SCAN+rVV10": [-24.4, -20.1, -17.1], "rev-vdW-DF2": [-21.2, -17.5, -15.0], "optB88-vdW": [-16.4, -13.6, -11.7], "spread": [8.0, 6.5, 5.4]}}, "SiOCH": "It wasn't calculated, since this layer isn't shown to stay at any of these temperatures, by any of the methods."}, "precursor_on_a_layer_with_one_molecule_missing": {"Cu(111)": {"note": "These take the layer as given, though r²SCAN+rVV10 doesn't show it to stay at 350 °C.", "cell": "1.48 nm², with 199 atoms in the slab and its layer, 2×2 k-points and a cutoff of 540 eV", "not_searched": ["The products of scission of one of its C–H bonds didn't keep their bonds as DFT relaxed them."], "whole_molecule": {"held_by": "no bond or hydrogen bond, going by distances", "shortest_distances_Å": {"its H to an inhibitor's H": 2.05}, "height_of_its_Cu_above_the_undisturbed_layer's_highest_heavy_atom_Å": 3.2, "bader_charge_of_the_bound_molecule_e": 0.05, "binding_energy_eV": {"r²SCAN+rVV10": -0.78, "rev-vdW-DF2": -0.71, "optB88-vdW": -1.05, "spread": "0.34 eV (44%)"}, "vibrations": "estimated", "desorption": {"log10_prefactor_per_second_at_250_C": 19.3, "log10_rate_constant_per_second": {"r²SCAN+rVV10": [11.4, 12.9, "at once"], "rev-vdW-DF2": [12.2, "at once", "at once"], "optB88-vdW": [8.1, 10.3, 11.7], "spread": [4.1, null, null]}}}, "fastest_reaction_by_r²SCAN+rVV10_at_250_C": {"equation": "[C₆H₆N]* + Cu(dmap)₂ → dmap* + [C₆H₆N]Cu(dmap), where the inhibitor's group is in square brackets", "doubts": ["Some of these results are doubtful; see the notes after them."], "sort": "an attack at the N that anchors the inhibitor, with a ligand going to the face's Cu", "lengths_at_its_top_Å": {"Cu–O, parting": 2.76, "Cu–N, parting": 2.41, "Cu–N, forming": 1.95}, "vibrations": "estimated", "log10_prefactor_per_second_at_250_C": 12.3, "notes_on_the_results": {"doubts": ["Its saddle wasn't followed down to the reactants and the products.", "The surface without what leaves was built afresh from the undisturbed layer, which gave a lower form than the search's own. No path to that form was searched.", "The search drew one of the face's own Cu atoms 5.1 Å up, and the energies include that. No barrier to that was calculated.", "The search drew one of the face's own Cu atoms 5.8 Å up in the products, and the energies include that. No barrier to that was calculated."]}}, "log10_rate_of_the_fastest_reaction_per_site_per_second": {"rev-vdW-DF2": [-16.5, -14.0, -12.2], "optB88-vdW": [-10.3, -8.9, -8.0]}}, "SiOCH": "It wasn't calculated, since this layer isn't shown to stay at any of these temperatures, by any of the methods."}, "comparison": {"about": "These are calculated steps on ideal slabs, and no forecast of whether or where a film grows, even where the methods agree. A rule that we built on such steps called 22 of 50 published cases of selective deposition rightly (44%), where always saying “no selectivity” gets 25. What follows comes from the same states as the rates above. The precursor's uptake is how often an empty site gains it for at least a second. Where the bound molecule stays that long, every collision is assumed to count, less any that a calculated saddle before that state turns back. Otherwise it's the collisions times the chance of its likeliest reaction that leaves its central atom there. It has a range where a product can fall back or carry that atom off, or where the whole molecule, if it ignored its neighbours, would fill most sites but leaves within a second, as the further step that uses that state up takes a second or no time. Where r²SCAN+rVV10 has a by-product leave within that second, its calculated exit is the further step, and gives no range. By our own criterion the inhibitor stays where a lone molecule takes the layer's form within 100 s at 100 Pa, and then can't return to the gas within a second. A form that loses an H to a metal, or an acidic one to a bare metallic nitride's N or a metal's adsorbed O (whose hop to the metal is assumed), stays instead unless it's over 0.2 eV uphill in free energy, with that H adsorbed or gone as H₂ at 0.1 Pa, and always where we lack the H's energy. The layer is then taken to be complete, unless heat removes one of its molecules, or takes one over the top of a scission on a metal (other than a β hydrogen's), within a second, which may only thin it, and the precursor then has no rate. Nor has it where a form that wouldn't last crosses such a top, or loses one of two fragments other than H, sooner than it returns to the gas. Otherwise, where no form stays the surface is taken to be clean, though a few molecules may still break there, and where only another form does, whose layer wasn't calculated, the precursor has no rate. A layer is full by our own cut-off on what a further molecule gains, and a missing molecule's site is as it was before the inhibitor came. Further bonds, cross-links and reactions of a molecule's leftover ligands are left out, and only a few sorts of loss were searched. A form that has given off a by-product is assumed not to return, though on a hydroxylated oxide it might, by taking a neighbouring OH's proton.", "the_inhibitor's_fate": {"Cu(111)": {"note": "These leave out its decomposition, which has no calculated rate.", "r²SCAN+rVV10": ["stays but may not fill its layer", "stays only if its by-product can't return", "doesn't stay"], "rev-vdW-DF2": ["doesn't stay", "doesn't stay", "doesn't stay"], "optB88-vdW": ["doesn't stay", "doesn't stay", "doesn't stay"]}, "SiOCH": {"r²SCAN+rVV10": ["doesn't stay by the paths that were found", "doesn't stay by the paths that were found", "doesn't stay"], "rev-vdW-DF2": ["doesn't stay by the paths that were found", "doesn't stay by the paths that were found", "doesn't stay"], "optB88-vdW": ["doesn't stay by the paths that were found", "doesn't stay by the paths that were found", "doesn't stay"], "HSE06-D3(BJ)": ["doesn't stay by the paths that were found", "doesn't stay by the paths that were found", "doesn't stay"], "ωB97M-V": ["doesn't stay by the paths that were found", "doesn't stay by the paths that were found", "doesn't stay"]}}, "log10_of_the_precursor's_uptake_on_Cu(111)_over_that_on_SiOCH": {"without the inhibitor": {"r²SCAN+rVV10": [0.9, 0.7, 0.6], "rev-vdW-DF2": [0.4, 0.4, 0.9], "optB88-vdW": [0.0, 0.0, 0.0], "spread": [0.9, 0.7, 0.9]}}, "at_250_C": {"the inhibitor": "By r²SCAN+rVV10, on Cu(111) the inhibitor stays only if its by-product can't return, and on SiOCH it doesn't stay by the paths that were found. On Cu(111) the layer's form lasts only if the H that it loses is carried off. On Cu(111) the full layer's free energy is about 1.7 eV a cell above that of the clean face, with its by-product at 0.1 Pa, so it may not fill. On Cu(111) no rate is given for the layer's loss by heat or H₂. By rev-vdW-DF2 and optB88-vdW, on Cu(111) it doesn't stay. The film's own surface is like Cu(111), so in this model further doses of the inhibitor would fare on the film as they do there.", "without the inhibitor": "By r²SCAN+rVV10, on Cu(111) the precursor binds by 2.7 eV and stays, and is assumed to be taken up at every collision, which is an upper limit, as any barrier on its way in is left out. On SiOCH the precursor is taken up by reacting (O–H* + Cu(dmap)₂ → O–Cu(dmap)* + Hdmap), at about 10^3 s⁻¹. Its calculated uptake is within tenfold on the two by all 3 methods. It's over 1 s⁻¹ on both by all 3 methods."}}, "run_times": {"about": "Measured hours of all the calculations that this pair draws on, most of which other records share. A card is a GPU.", "programs": ["dft", "dft", "PET-MAD-S 1.6.0", "dft-python", "simple-dftd3 1.7"], "r²SCAN+rVV10": {"core_hours": 3403.32}, "rev-vdW-DF2": {"core_hours": 246.13}, "optB88-vdW": {"core_hours": 282.9}, "HSE06-D3(BJ)": {"core_hours": 11.23, "card_hours": 0.08}, "ωB97M-V": {"core_hours": 37.51, "card_hours": 0.16}, "searches, and other runs": {"core_hours": 819.51, "card_hours": 0.23}}}